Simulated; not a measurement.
{"formula": "Sr4PtCu3", "space_group": "Pmm2", "property": "orbital make-up of the electronic states", "method": {"name": "r²SCAN, with Löwdin's projections of the states", "program": "our DFT code", "known_error": "In our tests on 61 crystals, our DFT code and VASP agreed within 0.05 eV on a centre and 1 point on a share nine times in ten, but another choice of orbitals often changes a share by 10 to 60% of itself, and typically moves a centre by 0.1 eV, or by 0.3 for an early metal's d and 0.7 for a metal's p."}, "notes": ["Our DFT code projects the states on free atoms' orbitals, made orthogonal by Löwdin's method, and our own script averages over energy, so counts and shares are approximate.", "A shell's centre is the mean energy of the middle 80% of its filled states, over all its element's atoms, and its marks are the means around their 10% and 90% points. Its count includes its share of the bonds, so a formally empty shell has one too.", "Energies are from the Fermi level, and states are counted down to −12 eV. A shell may have gaps between its marks, so its centre is a mean and needn't be a level. Weight in a distant band can pull a mark far out, and the centre too.", "Densities of states are of both spins, and are converged to about 5%, except beside narrow peaks and in dips. Those at the Fermi level are averaged over about 0.1 eV, so beside a steep edge they take in its tail.", "The rest of the states lies in shells that aren't named, such as most elements' outer s, or in no orbital, as between the atoms. Most metals' empty p shells aren't projected on, so their neighbours' counts and shares take in part of that weight.", "The empty d shell of Sr is projected on for the shares, and not for the counts.", "The d shell of Sr is wide enough to take in part of the neighbours' states, so its weight at the Fermi level can be too high.", "These states are calculated without spin–orbit coupling, which would split Pt 5d."], "structure": {"cell": {"a": 4.402, "b": 4.399, "c": 11.445}, "sites": [["Sr", "1a", 0, 0, 0], ["Sr", "1b", 0, 0.5, 0.2871], ["Sr", "1c", 0.5, 0, 0.5171], ["Sr", "1d", 0.5, 0.5, 0.7883], ["Pt", "1a", 0, 0, 0.7127], ["Cu", "1b", 0, 0.5, 0.5935], ["Cu", "1c", 0.5, 0, 0.1952], ["Cu", "1d", 0.5, 0.5, 0.0955]], "relaxed_in": "r²SCAN", "starting_structure": "a calculated one from the Alexandria database"}, "values": {"filled_shells": {"Pt 5d": {"electrons_per_atom": 9.5, "centre_eV": -2.89, "lower_mark_eV": -3.7, "upper_mark_eV": -1.8}, "Cu 3d": {"electrons_per_atom": 9.9, "centre_eV": -2.88, "lower_mark_eV": -3.5, "upper_mark_eV": -2.1}}, "states_at_the_fermi_level_per_eV_per_atom": 0.44, "mean_states_per_eV_per_atom_in_ranges_from_the_fermi_level": {"−1.5 to 0 eV": 0.4, "−0.3 to 0 eV": 0.44, "0 to 0.3 eV": 0.51, "0 to 1.5 eV": 0.79}, "shares_at_the_fermi_level_percent": {"Sr 4d": 53, "Cu 3d": 5, "Pt 5d": 3, "the rest": 39}, "states_at_the_fermi_level_per_eV_per_atom_of_its_element": {"Sr 4d": 0.47, "Pt 5d": 0.12, "Cu 3d": 0.056}}, "ground_state": {"method": "r²SCAN", "program": "our DFT code", "energy_above_hull_meV_per_atom": 34, "magnetic_order": "none"}, "notes_on_the_results": {"notes": ["Within 1.5 eV of the Fermi level the density of states, per eV and atom and averaged over about 0.1 eV, is highest (1.26) at the upper end of that range. Within 1.5 eV of the Fermi level it is lowest (0.14) at −1.00 eV."]}, "run_times": {"this_property": ["Our DFT code, r²SCAN single point with density of states, 2 runs (8 atoms, 192 k-points, 1,350-point k-mesh for the density of states): 46 to 51 s each on 16 vCPUs (AMD EPYC).", "Of these, the runs added for the analysis of the shells (methods run: r²SCAN) used 12 vCPU-minutes.", "Of these, the runs added for the analysis of the Fermi level (methods run: r²SCAN) used 14 vCPU-minutes.", "A calculation may also rest on runs that weren't added for it."]}}